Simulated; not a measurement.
{"formula": "BaMg2IrZn", "space_group": "P4/mmm", "property": "plasma frequency and Fermi velocity", "method": {"name": "r²SCAN", "program": "The DFT code and BoltzTraP2 26.3.1", "known_error": "In our tests on 28 metals, its plasma frequencies missed the measured ones by 13% in the median and were mostly too high, most of all in the magnets Fe and FeSn, at 1.7 and 2.6 times the measured."}, "notes": ["BoltzTraP2 interpolated the bands from 165 irreducible k-points. The sums over the Fermi surface are at 300 K, without spin–orbit coupling. The plasma frequency is Drude's, unscreened. All electrons are taken to have one mean free path λ, which isn't calculated. Correlations that make electrons heavier are left out."], "values": {"plasma_frequency_eV": 4.36, "rms_fermi_velocity_1e5_m_per_s": 6.03, "resistivity_times_mean_free_path_1e-16_ohm_m2": 17.6, "lowest_plasma_frequency_eV": 4.26, "highest_plasma_frequency_eV": 4.54, "resistivity_times_mean_free_path_along_best_axis_1e-16_ohm_m2": 15.8, "resistivity_times_mean_free_path_along_worst_axis_1e-16_ohm_m2": 18.6}, "structure": {"cell": {"a": 5.049, "c": 4.993}, "sites": [["Ba", "1a", 0, 0, 0], ["Mg", "2e", 0, 0.5, 0.5], ["Ir", "1d", 0.5, 0.5, 0.5], ["Zn", "1c", 0.5, 0.5, 0]], "relaxed_in": "r²SCAN", "starting_structure": "a calculated one from the Alexandria database"}, "ground_state": {"method": "r²SCAN", "program": "dft", "energy_above_hull_meV_per_atom": 43, "magnetic_order": "none"}, "notes_on_the_results": {"notes": ["The plasma frequency is 4.26 eV in the ab plane and 4.54 along c, with a root mean square of 4.36. On their own k-mesh, these sums have 0.51 states per eV and atom at the Fermi level.", "The resistivity times λ is 18.6 × 10⁻¹⁶ Ω m² in the ab plane and 15.8 along c, with a harmonic mean of 17.6."]}, "run_times": {"this_property": ["r²SCAN single point with band energies, 3 runs (5 atoms, 360 k-points): from 10 s (bands at 70 k-points) to 16 s (bands at 320 k-points) on 4 vCPUs (AMD EPYC), summing to 37 s.", "BoltzTraP2, band interpolation and Boltzmann transport, 2 runs (5 atoms, 4 bands): 10 s (70 irreducible k-points) and 11 s (165 irreducible k-points) on 4 vCPUs (AMD EPYC).", "Together these used 3.9 vCPU-minutes."]}}